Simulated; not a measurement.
{"formula": "HfAg", "space_group": "P4/nmm", "property": "phonon-limited electrical resistivity", "method": {"name": "Harmonic phonons and their coupling to the electrons by linear response in PBEsol, with spin–orbit coupling, and then the Boltzmann equation, whose result our own script scales to the converged plasma energy", "program": "dft", "known_error": "In our tests on 16 heavy metals it gave 0.6 to 1.3 times the measured resistivities, and typically 0.85 times."}, "notes": ["The mesh of phonons stands for a supercell 12 Å wide. The electrons' smearing of 0.4 eV, with which the phonons were calculated, can hide a weak charge-density wave. For the sums over the Fermi surface, the phonons and their coupling were interpolated onto a much denser mesh.", "The resistivity that is given without an axis is the inverse of the conductivity's mean over directions, the mean free path is a mean too, and the plasma energy a root mean square.", "The mean free path isn't scaled to the converged plasma energy, and its convergence with the mesh for the Fermi surface wasn't checked. With an eighth of the points on the mesh for the Fermi surface, the resistivity comes out within 1%, and the wire's differs by under 1%. The full mesh's density of states is within 3% of the converged one. The phonons' own mesh wasn't refined. At q = (0, 0, 0.5), q = (0.5, 0, 0), q = (0.5, 0, 0.5) and q = (0.5, 0.5, 0) in the reciprocal axes of the cell that is given, where a distortion would double the primitive cell, the phonons are merely interpolated, so an instability there could be missed.", "In our tests on 19 superconductors, which were without spin–orbit coupling, λ in PBEsol missed the value inferred from experiment by a factor of 1.4 on average.", "It's in PBEsol since we don't run r²SCAN's linear response with spin–orbit coupling."], "caution": "Some of these results are doubtful; see the notes after them.", "structure": {"origin_choice": 2, "cell": {"a": 3.423, "c": 6.592}, "sites": [["Hf", "2c", 0.25, 0.25, 0.1415], ["Ag", "2c", 0.25, 0.25, 0.6145]], "relaxed_in": "r²SCAN", "starting_structure": "a calculated one from the Materials Project"}, "values": {"resistivity_300K_microohm_cm": 15, "resistivity_by_axis_300K_microohm_cm": {"a": 14, "c": 19}, "resistivity_rise_300K_percent_per_K": 0.35, "resistivity_77K_microohm_cm": 2.9, "resistivity_of_8nm_wire_along_best_of_three_axes_300K_microohm_cm": 27, "current_weighted_mean_free_path_300K_nm": 9.1, "drude_lifetime_300K_fs": 16, "electronic_thermal_conductivity_by_wiedemann_franz_300K_W_per_m_K": 49, "plasma_energy_eV": 4.5, "plasma_energy_by_axis_eV": {"a": 4.7, "c": 4.0}, "root_mean_square_fermi_speed_1e6_m_per_s": 0.52, "states_of_both_spins_at_fermi_level_per_eV_per_atom": 0.54, "electron_phonon_coupling_lambda": 0.25, "transport_electron_phonon_coupling": 0.26, "phonon_energy_below_which_half_of_the_transport_coupling_lies_meV": 12, "phonon_energy_below_which_half_of_the_resistivity_at_77K_lies_meV": 11}, "ground_state": {"method": "r²SCAN", "program": "dft", "energy_above_hull_meV_per_atom": 0, "magnetic_order": "none"}, "notes_on_the_results": {"notes": ["The values aren't for the structure given, but for the one to which it relaxes again in PBEsol without spin–orbit coupling, where its volume is 2.5% smaller.", "In μΩ cm, the resistivity is 1207 times the transport coupling, λ_tr, over the square of the plasma energy in eV, times 0.98 for how fully 300 K excites the phonons, and times 0.97 for the rest: the current favours the states that scatter least, and the bands change within kT of the Fermi level. The rise with temperature and the value at 77 K are by Ziman's formula, which at 77 K lay 10 to 80% above the full Boltzmann equation in our tests.", "The wire is a square one along a, the best of three directions at right angles, whose walls scatter every electron diffusely. Wires in other directions may differ: in our two tests on cubic metals, they gave up to 7% more in NiAl, and about twice as much in ReO₃."]}, "run_times": {"this_property": ["PBEsol single point (4 atoms, 128 k-points): 4 s on 4 vCPUs (AMD EPYC).", "PBEsol relaxation, 2 runs (4 atoms): 11 s (486 k-points, 6 steps) and 22 s (2,744 k-points, 5 steps) on 4 vCPUs (Intel Xeon 6975P-C).", "PBEsol+SOC DFPT electron–phonon coupling with its ground state, Boltzmann resistivity and Eliashberg equations (4 atoms, 486 k-points, 18-point q-mesh, 9,216-point fine k- and q-mesh): 52 min on 60 vCPUs (AMD EPYC).", "Together these used 52 vCPU-hours."]}}